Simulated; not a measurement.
{"property": "formation energy and charge levels of a defect in a 2D semiconductor or insulator", "host": "monolayer MoSe₂ (2H)", "formula": "MoSe2", "defect": "Si on a site of Mo", "symbol": "Si_Mo", "series": ["Atoms on a site of Mo, in monolayer MoSe₂, with what is put in changing", "Monolayers with Si on the site of a cation, with the host changing"], "method": "Plane-wave PAW DFT in our DFT code, on a free-standing monolayer that repeats only in its plane, with no symmetry and no vibrations. r²SCAN+rVV10 made 81 rough relaxations in a cell of 48 sites at one k-point, from different sites, remade bonds, random moves and net spins, and from the lowest neutral shapes among 120 relaxations in the learned potential PET-MAD and in another. r²SCAN+rVV10 relaxed the lowest few at each charge in the main cell of 108 sites at Γ, and HSE06, which has no dispersion here, relaxed the lowest few of those, and each charge's shape at the next. r²SCAN+rVV10 also tried HSE06's lowest. rev-vdW-DF2 relaxed only r²SCAN+rVV10's lowest, or failing that HSE06's. Each of these three functionals has its own lattice, which is held. Forces were brought under 0.025 eV/Å. The charges from −2 to +2 were tried. The screened hybrid is a single point on HSE06's structure. It is r²SCAN with a share of exact exchange that follows the sheet's calculated screening, from 6% at short range to 100% at long range. Spin–orbit coupling is only in the values that name it, which are single points with any moment along the normal. Each listed charge's lowest state in the main cell was tested by our DFT code's search for lower electronic states. A charged cell is corrected to a lone defect by our own form of the dielectric-slab correction (after Komsa and others, Phys. Rev. X 4, 031044), with r²SCAN+rVV10's static polarisabilities and the far atoms' potentials.", "lab_check_and_known_error": "This kind missed its lab check for levels, sites and ionisation energies, and passed it for the type of doping. The levels were measured by tunnelling in Mo and W dichalcogenides on substrates, while these sheets are free, and are themselves uncertain by 0.1 to 0.35 eV. With spin–orbit shifts added, HSE06's one-electron levels missed 21 measured depths by 0.30 eV on average (14% of the gap, against a mark of 10%), mostly by being shallower, and ordered 87% of clearly different pairs rightly. Its charge transition levels missed 12 by 0.29 eV (15%), the screened hybrid's by 0.27 (14%), and both ordered only 55% rightly. HSE06 had the measured type of doping in 24 of 26 cases, and the site, shape or spin in 10 of 14, some of them measured on thicker crystals, and two hosts' ionisation energies missed by 3% on average. Before doubtful measurements were set aside those were 25 of 29, 10 of 15 and, for three hosts, 6%. No formation energy was checked against a measurement. In r²SCAN+rVV10, and mostly in Mo and W dichalcogenides, a cell about twice as large moved formation energies and levels by 0.02 eV on average (under 1% of the mean energy or gap), though a shallow carrier's can move by 0.2. In that functional VASP repeated 49 formation energies to 0.02 eV on average (0.7% of their mean size), and 99 levels to under 0.01 eV (0.3% of the gap). In 59 cases from across this kind, a search with three times the starts found an HSE06 state that was over 0.1 eV lower (4% of a typical gap) at 10 of 195 charges, by up to 0.85 eV, though at none in a Mo or W dichalcogenide.", "definitions": "A defect counts as named while its guests stay near their sites and no other atom leaves its own by most of a bond. Other defects of the same atoms, such as swaps, weren't searched in full. Charge transition levels are thermodynamic, between the lowest shapes and spins found at each charge, and include the weakly screened energy of charging a sheet in vacuum. Of the band gaps, only the screened hybrid's and G₀W₀'s have that energy too, so a level just beyond another method's edge (a negative depth) can be inside a free sheet's gap. The screened hybrid's depths can be a few tenths of an eV too large, as its gap is mostly wider than G₀W₀'s and lacks spin–orbit coupling. A substrate or a dielectric would narrow the gap, and make donors and acceptors shallower. A carrier spreads over the cell if its mean weight on the outer half of the atoms is over 60% of that on all. A charge that is only such a carrier isn't counted, and a method that doesn't hold a charge has no value for its levels. A defect that is positive at mid-gap acts as a donor, and one that is negative as an acceptor, while a neutral one may still be a deep trap. There two charges are given where a level lies within 0.1 eV, and a neutral defect's spread carrier counts as given up. The screening length is 2π times the in-plane polarisability. One-electron levels are Kohn–Sham eigenvalues above that method's valence band, aligned by the far atoms with no charge correction. They're among the ten bands on either side of the last filled one, less those that spread over the cell. Without spin or spin–orbit coupling each holds two electrons. HSE06's solid reservoirs have r²SCAN+rVV10's cells, which are scaled to its own minimum unless they hold layers, chains or molecules. In a limit that is rich in one of the host's elements, the monolayer sets the other's, and no further compound is considered. A method in which the monolayer is unstable against its elements has no such limits. Heights count from the bent sheet, and nearest atoms are in Å from the defect's middle, with z along the normal. Moments are Hirshfeld's. A small v is a vacancy.", "notes": ["Si_Mo(+1) has another spin within 0.05 eV in HSE06, so its spin is undecided.", "Si_Mo(+1) has opposed moments in HSE06, which favours them, so it may be a broken-symmetry stand-in for the true spin state. Its largest moment is 0.5 μB there, and 0.4 in r²SCAN+rVV10.", "Si_Mo(0) has another spin within 0.05 eV in HSE06, so its spin is undecided.", "In HSE06 the level to the charge +2 lies well inside the valence band, and isn't listed.", "In HSE06 the charge +1 is stable over less than 0.15 eV, which is within the method's error.", "In HSE06 the charge -2 is stable over less than 0.15 eV, which is within the method's error."], "host_values": {"lattice_constants_Å": {"HSE06": [3.281], "r²SCAN+rVV10": [3.304], "rev-vdW-DF2": [3.304]}, "bonds_in_HSE06_Å": {"Mo–Se": [2.51]}, "band_gap_eV": {"HSE06": 1.98, "screened hybrid": 2.44, "r²SCAN+rVV10": 1.57, "rev-vdW-DF2": 1.49, "r²SCAN+rVV10 with spin–orbit coupling": 1.46, "G₀W₀ from r²SCAN, on HSE06's structure": 2.18}, "valence_band_from_the_vacuum_eV": {"HSE06": -5.72, "screened hybrid": -5.99, "r²SCAN+rVV10": -5.58, "rev-vdW-DF2": -5.53, "r²SCAN+rVV10 with spin–orbit coupling": -5.48}, "static_screening_length_in_r²SCAN+rVV10_Å": 49.5, "carriers_trapped_by_the_perfect_sheet": {"about": "In the same cells and methods, the sheet with no defect was searched for a pair of holes or of electrons that traps itself, from joined atoms and broken bonds, and in HSE06 for a single carrier, from a few distortions. A positive depth means that they are lower trapped than in the band, and a negative one that the state is metastable. No barrier to trapping was calculated, and none of this was checked against a measurement.", "states": [{"carriers": "an electron", "structure_in_HSE06": "No bond is made or broken. The largest moment is 0.53 μB, on Mo.", "transition": "(0/-1)", "below_the_conduction_band_eV": {"HSE06": -0.29, "screened hybrid": -0.07}}]}, "formation_energy_eV_per_formula_unit": {"HSE06": -2.31, "r²SCAN+rVV10": -2.05, "rev-vdW-DF2": -1.85}}, "formation_energy_when_neutral_eV": {"from diamond-structure Si and bcc Mo": {"HSE06": 3.96, "r²SCAN+rVV10": 3.75, "rev-vdW-DF2": 3.72}, "on the two limits": "They are lower bounds, since a guest's own compounds with the host's elements may form first, which can raise them by several eV.", "Mo-rich, with Si from diamond-structure Si": {"HSE06": 3.96, "r²SCAN+rVV10": 3.75, "rev-vdW-DF2": 3.72}, "Se-rich, with Si from diamond-structure Si": {"HSE06": 1.66, "r²SCAN+rVV10": 1.7, "rev-vdW-DF2": 1.87}}, "charge_with_the_Fermi_level_at_mid_gap": {"HSE06": "0", "screened hybrid": "0", "r²SCAN+rVV10": "0", "rev-vdW-DF2": "0 or -1"}, "charges_stable_within_the_gap": {"HSE06": [1, 0, -1, -2], "screened hybrid": [1, 0, -1, -2]}, "charge_transition_levels": [{"transition": "(+1/0)", "from_the_vacuum_eV": {"HSE06": -5.68, "screened hybrid": -5.67, "r²SCAN+rVV10": -5.66, "rev-vdW-DF2": -5.59, "r²SCAN+rVV10 with spin–orbit coupling": -5.64}, "above_the_valence_band_eV": {"HSE06": 0.04, "screened hybrid": 0.32, "r²SCAN+rVV10": -0.08, "rev-vdW-DF2": -0.06, "r²SCAN+rVV10 with spin–orbit coupling": -0.16}, "below_the_conduction_band_eV": {"HSE06": 1.93, "screened hybrid": 2.12, "r²SCAN+rVV10": 1.65, "rev-vdW-DF2": 1.55, "r²SCAN+rVV10 with spin–orbit coupling": 1.62}}, {"transition": "(0/-1)", "from_the_vacuum_eV": {"HSE06": -4.61, "screened hybrid": -4.6, "r²SCAN+rVV10": -4.63, "rev-vdW-DF2": -4.71, "r²SCAN+rVV10 with spin–orbit coupling": -4.63}, "above_the_valence_band_eV": {"HSE06": 1.11, "screened hybrid": 1.39, "r²SCAN+rVV10": 0.95, "rev-vdW-DF2": 0.83, "r²SCAN+rVV10 with spin–orbit coupling": 0.85}, "below_the_conduction_band_eV": {"HSE06": 0.86, "screened hybrid": 1.05, "r²SCAN+rVV10": 0.62, "rev-vdW-DF2": 0.67, "r²SCAN+rVV10 with spin–orbit coupling": 0.61}}, {"transition": "(-1/-2)", "from_the_vacuum_eV": {"HSE06": -3.84, "screened hybrid": -3.79, "r²SCAN+rVV10": -3.84, "rev-vdW-DF2": -3.92, "r²SCAN+rVV10 with spin–orbit coupling": -3.83}, "above_the_valence_band_eV": {"HSE06": 1.88, "screened hybrid": 2.19, "r²SCAN+rVV10": 1.74, "rev-vdW-DF2": 1.62, "r²SCAN+rVV10 with spin–orbit coupling": 1.65}, "below_the_conduction_band_eV": {"HSE06": 0.09, "screened hybrid": 0.24, "r²SCAN+rVV10": -0.17, "rev-vdW-DF2": -0.12, "r²SCAN+rVV10 with spin–orbit coupling": -0.19}}], "agreement_of_the_methods": "HSE06, r²SCAN+rVV10 and rev-vdW-DF2 agree on the sign of the formation energy from the elements, and span 0.24 eV, or 6% of the largest. HSE06, screened hybrid, r²SCAN+rVV10 and rev-vdW-DF2 agree on its charge at mid-gap, though a level lies close to there. From the vacuum, the 4 functionals' (+1/0) levels span 0.09 eV, or 5% of HSE06's gap. From the vacuum, the 4 functionals' (0/-1) levels span 0.11 eV, or 6% of HSE06's gap. From the vacuum, the 4 functionals' (-1/-2) levels span 0.13 eV, or 7% of HSE06's gap.", "states": [{"charge": 1, "method": "HSE06", "net_spin_μB": 1, "structure": "One Si lies 0.36 Å along the normal and 0.58 Å sideways from a site of Mo, with 5 Se at 2.34 (×2), 2.40, 2.43 and 2.47 Å and 2 Mo at 2.85 Å. From it, that site's other neighbours are 1 Se at 3.51 Å. The sheet bends by 0.2 Å across the cell.", "largest_moments_μB": ["Mo 0.46", "Mo 0.43", "Se 0.36", "Mo -0.32", "Mo -0.06", "Mo 0.05", "Mo -0.05"], "Bader_charges_e": ["Si +1.74"], "one_electron_levels_in_the_gap_eV": {"HSE06": ["0.79: up, empty, 68% on Mo, 30% on Se", "1.74: up, empty, 72% on Mo, 27% on Se", "0.65: down, empty, 51% on Se, 48% on Mo", "0.97: down, empty, 66% on Mo, 31% on Se", "1.85: down, empty, 74% on Mo, 25% on Se"], "r²SCAN+rVV10 with spin–orbit coupling": ["0.25: empty", "0.28: empty", "0.49: empty", "1.27: empty", "1.38: empty"]}, "charge_correction_eV": 0.7, "nearest_atoms": ["Si 0.00 0.00 0.40", "Se 0.03 2.31 1.28", "Se 1.56 -0.24 -1.41", "Se -1.58 -0.31 -1.41", "Se -1.79 -0.43 1.85", "Se 1.79 -0.41 1.86", "Se 0.03 2.70 -1.85", "Mo 1.63 -2.32 0.13", "Mo -1.61 -2.35 0.14", "Mo 3.39 0.58 0.08", "Mo -1.61 3.54 -0.20", "Mo 1.71 3.52 -0.14", "Mo -3.38 0.54 0.06", "Se 0.02 -3.29 1.78", "Se 0.02 -3.22 -1.56"], "next_states_found": [{"higher_by_eV": {"HSE06": 0.0}, "net_spin_μB": 1, "structure": "One Si lies on a site of Mo, with 6 Se at 2.48 Å. Its moments are opposed (a broken-symmetry state), so this isn't a true gap between multiplets."}, {"higher_by_eV": {"HSE06": 0.0}, "net_spin_μB": 3, "structure": "One Si lies on a site of Mo, with 6 Se at 2.48 Å."}]}, {"charge": 0, "method": "HSE06", "net_spin_μB": 2, "structure": "One Si lies 0.32 Å along the normal and 0.56 Å sideways from a site of Mo, with 5 Se at 2.35 (×2), 2.39 (×2) and 2.47 Å and 2 Mo at 2.88 Å. From it, that site's other neighbours are 1 Se at 3.46 Å.", "largest_moments_μB": ["Mo 0.50", "Mo 0.50", "Mo 0.37", "Mo 0.37", "Se 0.12", "Mo 0.05", "Mo 0.05"], "Bader_charges_e": ["Si +1.82"], "one_electron_levels_in_the_gap_eV": {"HSE06": ["0.12 (×2): up, filled, 64% on Mo, 34% on Se", "1.66: up, empty, 73% on Mo, 26% on Se", "1.96: up, empty, 56% on Mo, 43% on Se", "0.04: down, filled, 54% on Se, 43% on Mo", "1.15 (×2): down, empty, 65% on Mo, 32% on Se"], "r²SCAN+rVV10 with spin–orbit coupling": ["0.03: filled", "0.12: filled", "0.65 (×2): empty", "1.24: empty"]}, "nearest_atoms": ["Si 0.00 0.00 0.36", "Se 0.00 2.29 1.28", "Se -1.58 -0.31 -1.41", "Se 1.57 -0.31 -1.42", "Se -1.78 -0.45 1.83", "Se 1.77 -0.45 1.83", "Se 0.00 2.66 -1.86", "Mo 1.63 -2.37 0.12", "Mo -1.64 -2.37 0.12", "Mo 1.65 3.50 -0.16", "Mo -1.66 3.50 -0.16", "Mo -3.39 0.53 0.06", "Mo 3.39 0.53 0.07", "Se 0.00 -3.31 1.77", "Se 0.00 -3.25 -1.56"], "next_states_found": [{"higher_by_eV": {"HSE06": 0.03}, "net_spin_μB": 0, "structure": "One Si lies 0.32 Å along the normal and 0.55 Å sideways from a site of Mo, with 5 Se at 2.35 (×2), 2.39 (×2) and 2.47 Å and 2 Mo at 2.89 Å. From it, that site's other neighbours are 1 Se at 3.46 Å. Its moments are opposed (a broken-symmetry state), so this isn't a true gap between multiplets."}, {"higher_by_eV": {"HSE06": 0.3}, "net_spin_μB": 0, "structure": "One Si lies 0.37 Å along the normal and 0.54 Å sideways from a site of Mo, with 5 Se at 2.34 (×2), 2.37 and 2.46 (×2) Å and 2 Mo at 2.88 and 2.90 Å. From it, that site's other neighbours are 1 Se at 3.45 Å. The sheet bends by 0.1 Å across the cell."}]}, {"charge": -1, "method": "HSE06", "net_spin_μB": 1, "structure": "One Si lies 0.30 Å along the normal and 0.52 Å sideways from a site of Mo, with 5 Se at 2.35 (×2), 2.37, 2.40 and 2.44 Å and 2 Mo at 2.92 Å. From it, that site's other neighbours are 1 Se at 3.39 Å.", "largest_moments_μB": ["Mo 0.58", "Mo 0.29", "Mo -0.21", "Mo 0.20", "Se 0.06", "Mo 0.06"], "Bader_charges_e": ["Si +1.86"], "one_electron_levels_in_the_gap_eV": {"HSE06": ["0.07: up, filled, 60% on Mo, 36% on Se", "0.27: up, filled, 54% on Mo, 44% on Se", "0.45: up, filled, 66% on Mo, 32% on Se", "1.83: up, empty, 68% on Mo, 31% on Se", "0.07: down, filled, 52% on Se, 46% on Mo", "0.12: down, filled, 54% on Mo, 42% on Se, 5% on Si", "0.45: down, filled, 63% on Mo, 35% on Se", "1.30: down, empty, 63% on Mo, 35% on Se"], "r²SCAN+rVV10 with spin–orbit coupling": ["0.02: filled", "0.05: filled", "0.23: filled", "0.43 (×2): filled", "0.79: empty", "1.41: empty"]}, "charge_correction_eV": 0.72, "nearest_atoms": ["Si 0.00 0.00 0.33", "Se 0.05 2.24 1.28", "Se 1.58 -0.31 -1.41", "Se -1.59 -0.38 -1.42", "Se 1.77 -0.46 1.81", "Se -1.76 -0.50 1.81", "Se 0.03 2.60 -1.84", "Mo 1.67 -2.39 0.11", "Mo -1.63 -2.42 0.11", "Mo -1.60 3.47 -0.17", "Mo 1.73 3.42 -0.12", "Mo 3.40 0.55 0.07", "Mo -3.39 0.46 0.06", "Se 0.03 -3.33 1.75", "Se 0.03 -3.27 -1.56"], "next_states_found": [{"higher_by_eV": {"HSE06": 0.08}, "net_spin_μB": 1, "structure": "One Si lies on a site of Mo, with 6 Se at 2.43 (×2) and 2.48 (×4) Å."}]}, {"charge": -2, "method": "HSE06", "net_spin_μB": 0, "structure": "One Si lies on a site of Mo, with 6 Se at 2.45 Å.", "Bader_charges_e": ["Si +1.82"], "one_electron_levels_in_the_gap_eV": {"HSE06": ["0.34: filled, 71% on Mo, 25% on Se", "0.55 (×2): filled, 68% on Mo, 30% on Se"], "r²SCAN+rVV10 with spin–orbit coupling": ["0.30 (×2): filled", "0.45 (×2): filled", "0.53 (×2): filled"]}, "charge_correction_eV": 2.89, "nearest_atoms": ["Si 0.00 0.00 0.00", "Se 1.64 -0.95 1.56", "Se 0.00 1.89 -1.56", "Se 1.64 -0.95 -1.56", "Se -1.64 -0.95 1.56", "Se -1.64 -0.95 -1.56", "Se 0.00 1.89 1.56", "Mo 1.68 -2.94 0.00", "Mo 3.39 0.01 0.00", "Mo -1.70 2.93 0.00", "Mo 1.71 2.93 0.00", "Mo -3.39 0.01 0.00", "Mo -1.68 -2.94 0.00"], "next_states_found": [{"higher_by_eV": {"HSE06": 0.05}, "net_spin_μB": 0, "structure": "One Si lies 0.26 Å along the normal and 0.49 Å sideways from a site of Mo, with 5 Se at 2.37 (×4) and 2.40 Å and 2 Mo at 2.95 Å. From it, that site's other neighbours are 1 Se at 3.33 Å."}]}], "lowest_neutral_shapes_of_the_search": [{"method": "r²SCAN+rVV10, roughly, in the small cell", "above_the_lowest_eV": 0.0, "net_spin_μB": 2, "structure": "One Si lies 0.32 Å along the normal and 0.60 Å sideways from a site of Mo, with 5 Se at 2.36 (×2), 2.41 (×2) and 2.48 Å and 2 Mo at 2.85 and 2.87 Å. From it, that site's other neighbours are 1 Se at 3.52 Å."}, {"method": "r²SCAN+rVV10, roughly, in the small cell", "above_the_lowest_eV": 0.17, "net_spin_μB": 2, "structure": "One Si lies on a site of Mo, with 6 Se at 2.46 (×4) and 2.54 (×2) Å."}], "run_times": ["r²SCAN+rVV10 single point in our DFT code (48 atoms): 16 s on 4 vCPUs (AMD EPYC).", "r²SCAN+rVV10 rough relaxations of the search, up to eight in turn, in our DFT code, 18 runs (48 atoms): 66 to 1,289 s each on 4 vCPUs (AMD EPYC, Intel Xeon).", "relaxations with a learned potential, and not DFT (48 atoms): 10 s on one shared H100.", "relaxations with the learned potential PET-MAD, and not DFT (48 atoms): 115 s on 16 vCPUs (AMD EPYC).", "r²SCAN+rVV10 single point in our DFT code, 7 runs (108 atoms): 37 to 149 s each on 16 vCPUs (AMD EPYC, Intel Xeon).", "r²SCAN+rVV10 relaxation in our DFT code, 15 runs (108 atoms): 57 to 861 s each on 16 vCPUs (AMD EPYC, Intel Xeon).", "HSE06 single point in our DFT code (108 atoms): 18 s on one H200.", "HSE06 relaxation in our DFT code, 11 runs (108 atoms): 14 to 31 s each on one H200.", "HSE06 relaxation in our DFT code (108 atoms): 16 s on one H100.", "HSE06 search for a lower electronic state in our DFT code, 4 runs (108 atoms): 45 to 134 s each on one H100.", "r²SCAN+rVV10 search for a lower electronic state in our DFT code, 8 runs (108 atoms): 247 to 755 s each on 16 vCPUs (AMD EPYC, Intel Xeon).", "screened hybrid single point in our DFT code (108 atoms): 23 s on one H200.", "screened hybrid single point with a search for a lower electronic state in our DFT code (108 atoms): 1,438 s on 32 vCPUs (Intel Xeon).", "rev-vdW-DF2 single point in our DFT code (108 atoms): 30 s on 16 vCPUs (AMD EPYC).", "rev-vdW-DF2 relaxation with a search for a lower electronic state in our DFT code, 5 runs (108 atoms): 71 to 248 s each on 16 vCPUs (AMD EPYC, Intel Xeon).", "r²SCAN+rVV10 spin–orbit single point in our DFT code (108 atoms): 14 s on one H200.", "r²SCAN+rVV10 spin–orbit single point with a search for a lower electronic state in our DFT code (108 atoms): 652 s on 32 vCPUs (Intel Xeon).", "HSE06 search for a lower electronic state in our DFT code, 4 runs (108 atoms): 40 to 71 s each on one H200.", "screened hybrid single point with a search for a lower electronic state in our DFT code, 4 runs (108 atoms): 55 to 132 s each on one H200.", "r²SCAN+rVV10 spin–orbit single point with a search for a lower electronic state in our DFT code, 4 runs (108 atoms): 24 to 52 s each on one H200."]}